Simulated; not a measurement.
{"material": "amorphous SiO₂/largely crystalline HfO₂ with an oxide layer of 75% Zr and 25% Sn", "family": "dipole layers between amorphous silica and largely crystalline hafnia", "design": {"dopant": "Zr", "codopant": "Sn", "share": 25}, "added_cations_1e14_per_cm2": {"Sn": 1.81, "Zr": 5.44}, "method": "Learned potentials made this structure. NEP89 quenched the two films, and PET-MAD relaxed them, and then, with every mass set to 25 u, melted the middle of the stack at 5000 K, held it at 3200 K for 4.5 ps, cooled it to 1400 K in 9 ps and then to 100 K, and relaxed it. r²SCAN at 500 eV (PAW, Γ point, dipole correction) then relaxed it for up to 12 steps, towards 0.12 eV/Å. Atoms tagged 0 stayed where the potentials put them, and those tagged 2 moved as one body. The undoped stacks' and crystalline oxides' values were calculated beforehand in the DFT code, with the same PAW files. A threshold shift is the vacuum step of a blank, which is the same stack with a layer of HfO₂, less this stack's.", "check_against_measurements": "This method missed its check: for six elements, differences between mean shifts were 0.32 V off, where 0.25 was allowed and predicting no change gives 0.44. That supports a large change's direction, and not its size. The other quantities are unchecked. No measured shift was compared for Sn. No measured shift was compared for Zr.", "limits": "There is no silicon channel, gate metal or fixed charge, and the layer was put at the interface by hand. The potentials have no explicit long-range electrostatics. PET-MAD's energies favour large dipoles more than r²SCAN's do, so it probably exaggerates differences between layers. The slab's free faces can set its gap. The melt's height is fixed by an assumed volume for each oxide, which the added thickness mostly repeats.", "note": "This is one small glass. Its step scatters from glass to glass by 0.6 to 1.2 V, depending on the layer, so only the mean of many is a prediction. A state's shares are as the DFT code divides it among the atoms, and another division would give other shares.", "zero_of_the_shifts": "The blank only adds HfO₂ to HfO₂, which should shift nothing, yet its vacuum step lies 0.26 ± 0.05 V from that of the stack with no layer, for an unknown cause. So the zero of these shifts is unsure by about that much, and those from the blank were mostly more negative than the measured ones. This layer's mean shift is negative from the blank and positive from the stack with no layer, so the calculation doesn't show which way it moves a threshold.", "threshold_shift_of_all_cells_V": {"mean": -0.15, "standard_error": 0.069, "cells": 124, "mean_from_the_stack_with_no_layer": 0.107}, "r2SCAN": {"vacuum_step_hafnia_less_silica_eV": -1.647, "slab_gap_eV": 3.726, "highest_filled_state_shares": {"O": 0.95, "Si": 0.01, "Hf": 0.01, "Zr": 0.03, "Sn": 0.01}, "lowest_empty_state_shares": {"O": 0.55, "Si": 0.04, "Hf": 0.04, "Zr": 0.04, "Sn": 0.33}, "threshold_shift_V": 0.544, "largest_force_left_eV_per_angstrom": 0.061, "dopants": {"Sn": {"effective_coordination_number": 5.05, "oxygen_bond_angstrom": 2.04, "share_of_its_oxygens_on_Si": 0.64, "share_of_its_oxygens_on_Hf": 0.18}, "Zr": {"effective_coordination_number": 5.38, "oxygen_bond_angstrom": 2.088, "share_of_its_oxygens_on_Si": 0.42, "share_of_its_oxygens_on_Hf": 0.5}}, "Si_O_Si_bridges": 39, "oxygens_on_one_Si": 18, "O_O_bonds": 0}, "structure_from_the_learned_potentials": {"cell_angstrom": [10.5, 10.5, 29.0], "elements": "O Si O Si O O Si Si O Si O Si O O O O Si O O O O Si Si O O O Si O O O O O Si O O O O Si O O O O Si O O Si Si Si O O O Si O O Si O O O O O O Si Si O O O O O Si Si Si Si O O O O O Hf O Hf O Hf O O O O Hf O O O Hf O O O Hf Hf O O O O O Hf O O O Hf O O O O O Hf Hf Hf Hf Hf Hf O O Hf O O O O Hf Hf O Hf O O Hf O Hf O O O O Hf Hf Hf O O O O Zr Zr Zr O Sn Zr O O Sn O O O O O O O Zr O O Zr O O O O", "tags": "110001111000001110101000011001101010100010010100000011001001111111111100121211121111221212211211111221221222122112122122212212122222111122121211111111111111111111111111", "positions_angstrom": [[3.475, 2.3, 11.867], [6.702, 5.318, 14.686], [5.775, 4.204, 5.472], [0.482, 7.724, 6.115], [7.397, 4.171, 7.482], [2.727, 3.589, 9.843], [5.934, 0.788, 9.982], [4.522, 1.35, 12.642], [7.329, 5.284, 10.086], [7.151, 4.893, 6.035], [1.87, 5.605, 8.351], [2.647, 4.184, 8.361], [4.549, 8.046, 6.373], [10.038, 4.964, 7.347], [6.581, 2.215, 9.47], [5.746, 5.562, 13.413], [6.357, 6.552, 9.783], [0.224, 9.252, 5.571], [7.499, 7.717, 9.694], [6.677, 8.81, 7.486], [6.063, 4.37, 15.887], [1.114, 0.074, 6.024], [10.056, 5.0, 5.716], [2.691, 8.866, 8.276], [0.391, 0.531, 7.392], [1.728, 6.455, 15.654], [4.043, 1.569, 16.824], [0.072, 7.45, 7.691], [1.223, 1.496, 5.242], [8.508, 8.761, 13.325], [0.941, 2.278, 11.344], [8.544, 4.627, 5.211], [3.172, 9.932, 9.499], [0.797, 4.043, 5.235], [2.279, 9.313, 16.399], [3.434, 2.932, 5.526], [7.106, 10.214, 9.855], [5.918, 7.465, 7.004], [4.088, 4.281, 7.626], [10.306, 6.548, 5.233], [3.344, 6.181, 12.719], [8.363, 1.619, 7.577], [0.286, 5.98, 8.371], [8.689, 6.466, 12.046], [2.669, 10.062, 6.077], [8.798, 5.406, 10.788], [9.507, 0.617, 8.199], [7.537, 9.067, 8.832], [5.611, 6.534, 8.297], [2.092, 7.518, 6.063], [8.942, 9.605, 8.304], [4.738, 3.371, 6.429], [10.022, 5.843, 9.794], [9.69, 1.272, 9.679], [7.131, 2.637, 7.966], [1.788, 3.089, 7.489], [10.094, 6.988, 14.38], [5.706, 2.26, 7.2], [6.842, 6.506, 6.067], [9.197, 8.024, 19.764], [4.682, 0.035, 9.219], [10.309, 1.109, 11.149], [4.869, 6.685, 12.623], [5.358, 6.778, 11.05], [5.175, 8.111, 13.481], [3.008, 9.073, 10.859], [5.615, 0.893, 11.549], [2.4, 0.888, 9.72], [2.412, 2.235, 10.654], [9.536, 7.512, 12.939], [1.808, 2.898, 5.851], [3.081, 8.616, 6.711], [8.847, 2.042, 14.944], [2.139, 9.026, 23.785], [0.624, 4.349, 13.652], [5.639, 9.024, 23.781], [3.947, 0.398, 18.03], [0.38, 6.866, 19.637], [9.137, 2.749, 19.999], [3.89, 2.627, 23.347], [5.609, 1.922, 16.678], [3.872, 1.644, 19.733], [9.103, 0.239, 20.052], [3.905, 5.326, 18.177], [3.892, 4.096, 21.956], [7.391, 4.095, 21.965], [7.417, 6.881, 19.629], [2.148, 6.583, 23.729], [5.704, 7.996, 19.893], [0.389, 4.099, 21.968], [7.389, 2.622, 23.351], [9.153, 5.486, 20.146], [5.549, 2.782, 19.521], [9.139, 6.582, 23.736], [3.948, 6.812, 19.634], [0.374, 1.59, 19.651], [3.918, 8.323, 18.256], [5.393, 9.115, 16.085], [2.143, 5.467, 20.109], [2.143, 3.775, 23.777], [7.393, 1.37, 21.765], [6.77, 2.348, 15.126], [3.898, 6.624, 21.771], [0.382, 1.373, 21.77], [7.388, 8.231, 18.03], [5.642, 5.214, 22.253], [0.387, 9.345, 21.971], [7.392, 6.623, 21.774], [7.779, 4.171, 14.169], [3.888, 9.344, 21.964], [9.137, 3.774, 23.785], [9.195, 4.168, 18.578], [2.067, 4.241, 18.478], [3.891, 7.876, 23.358], [2.129, 9.402, 18.453], [0.389, 7.878, 23.364], [9.139, 5.215, 22.261], [2.226, 0.237, 20.084], [5.641, 1.331, 23.717], [7.39, 7.875, 23.361], [3.888, 1.37, 21.765], [5.609, 0.241, 20.052], [7.392, 9.342, 21.966], [5.641, 6.58, 23.73], [9.112, 9.486, 18.27], [0.388, 2.627, 23.355], [7.607, 2.998, 17.998], [5.64, 10.458, 22.248], [0.391, 6.625, 21.779], [9.137, 9.026, 23.789], [2.138, 10.462, 22.254], [5.637, 3.772, 23.778], [5.722, 9.361, 18.339], [7.122, 0.099, 14.612], [7.509, 5.481, 18.143], [0.38, 5.455, 18.19], [2.138, 1.335, 23.722], [9.138, 10.462, 22.254], [7.391, 1.595, 19.574], [2.142, 5.215, 22.255], [3.404, 1.003, 15.511], [9.136, 1.332, 23.728], [2.084, 7.959, 19.88], [5.704, 5.474, 20.01], [9.2, 0.121, 14.372], [5.833, 4.29, 18.116], [0.678, 8.262, 15.72], [7.41, 0.219, 18.112], [1.733, 9.275, 12.376], [9.498, 3.379, 13.283], [7.258, 6.746, 15.206], [0.367, 10.122, 11.262], [6.79, 8.593, 14.647], [9.086, 3.981, 11.464], [3.411, 2.812, 17.655], [0.412, 0.169, 18.241], [0.535, 7.577, 12.229], [3.637, 0.055, 13.149], [2.401, 8.263, 14.01], [9.398, 1.379, 12.506], [3.706, 9.541, 14.969], [0.371, 2.998, 18.131], [2.181, 2.797, 19.921], [1.608, 6.117, 13.76], [9.361, 9.445, 16.118], [5.399, 2.142, 13.76], [0.44, 8.162, 17.87], [0.532, 9.858, 14.086]]}, "structure_after_r2SCAN": {"cell_angstrom": [10.5, 10.5, 29.0], "elements": "O Si O Si O O Si Si O Si O Si O O O O Si O O O O Si Si O O O Si O O O O O Si O O O O Si O O O O Si O O Si Si Si O O O Si O O Si O O O O O O Si Si O O O O O Si Si Si Si O O O O O Hf O Hf O Hf O O O O Hf O O O Hf O O O Hf Hf O O O O O Hf O O O Hf O O O O O Hf Hf Hf Hf Hf Hf O O Hf O O O O Hf Hf O Hf O O Hf O Hf O O O O Hf Hf Hf O O O O Zr Zr Zr O Sn Zr O O Sn O O O O O O O Zr O O Zr O O O O", "tags": "110001111000001110101000011001101010100010010100000011001001111111111100121211121111221212211211111221221222122112122122212212122222111122121211111111111111111111111111", "positions_angstrom": [[3.492, 2.293, 11.916], [6.908, 5.143, 14.537], [5.775, 4.204, 5.472], [0.482, 7.724, 6.115], [7.397, 4.171, 7.482], [2.714, 3.579, 9.852], [5.95, 0.775, 9.927], [4.563, 1.299, 12.611], [7.392, 5.227, 10.022], [7.151, 4.893, 6.035], [1.87, 5.605, 8.351], [2.647, 4.184, 8.361], [4.549, 8.046, 6.373], [10.038, 4.964, 7.347], [6.599, 2.212, 9.461], [5.93, 5.393, 13.282], [6.435, 6.507, 9.731], [0.224, 9.252, 5.571], [7.554, 7.688, 9.654], [6.677, 8.81, 7.486], [6.267, 4.198, 15.738], [1.114, 0.074, 6.024], [10.056, 5.0, 5.716], [2.691, 8.866, 8.276], [0.391, 0.531, 7.392], [1.939, 6.274, 15.502], [4.314, 1.357, 16.648], [0.072, 7.45, 7.691], [1.223, 1.496, 5.242], [8.682, 8.613, 13.229], [0.979, 2.17, 11.371], [8.544, 4.627, 5.211], [3.239, 9.917, 9.463], [0.797, 4.043, 5.235], [2.546, 9.111, 16.221], [3.434, 2.932, 5.526], [7.118, 10.192, 9.874], [5.918, 7.465, 7.004], [4.088, 4.281, 7.626], [10.306, 6.548, 5.233], [3.519, 5.989, 12.631], [8.363, 1.619, 7.577], [0.286, 5.98, 8.371], [8.767, 6.303, 12.034], [2.669, 10.062, 6.077], [8.848, 5.284, 10.747], [9.507, 0.617, 8.199], [7.537, 9.067, 8.832], [5.611, 6.534, 8.297], [2.092, 7.518, 6.063], [8.942, 9.605, 8.304], [4.738, 3.371, 6.429], [10.061, 5.802, 9.795], [9.728, 1.26, 9.665], [7.131, 2.637, 7.966], [1.788, 3.089, 7.489], [10.296, 6.846, 14.263], [5.706, 2.26, 7.2], [6.842, 6.506, 6.067], [9.494, 7.814, 19.575], [4.732, 0.018, 9.116], [10.392, 0.966, 11.084], [5.025, 6.527, 12.553], [5.456, 6.714, 10.996], [5.335, 7.949, 13.413], [3.144, 9.009, 10.793], [5.608, 0.884, 11.472], [2.492, 0.877, 9.745], [2.458, 2.218, 10.678], [9.687, 7.351, 12.839], [1.808, 2.898, 5.851], [3.081, 8.616, 6.711], [9.09, 1.895, 14.851], [2.461, 8.821, 23.558], [0.785, 4.195, 13.515], [5.961, 8.819, 23.554], [4.224, 0.19, 17.849], [0.68, 6.652, 19.418], [9.439, 2.55, 19.756], [4.212, 2.422, 23.12], [5.881, 1.694, 16.529], [4.167, 1.46, 19.529], [9.418, 0.044, 19.838], [4.201, 5.131, 17.966], [4.214, 3.891, 21.729], [7.713, 3.89, 21.738], [7.724, 6.672, 19.408], [2.47, 6.378, 23.502], [6.007, 7.783, 19.686], [0.711, 3.894, 21.741], [7.71, 2.417, 23.124], [9.469, 5.272, 19.912], [5.854, 2.579, 19.324], [9.46, 6.377, 23.509], [4.244, 6.609, 19.415], [0.682, 1.396, 19.423], [4.214, 8.116, 18.057], [5.63, 8.958, 15.934], [2.448, 5.264, 19.883], [2.465, 3.57, 23.55], [7.715, 1.165, 21.538], [6.989, 2.169, 14.977], [4.219, 6.419, 21.544], [0.703, 1.168, 21.543], [7.684, 8.03, 17.828], [5.964, 5.008, 22.026], [0.709, 9.14, 21.744], [7.714, 6.418, 21.547], [7.975, 3.992, 14.026], [4.21, 9.139, 21.737], [9.459, 3.569, 23.558], [9.497, 3.957, 18.334], [2.362, 4.041, 18.255], [4.212, 7.67, 23.13], [2.432, 9.198, 18.271], [0.711, 7.673, 23.137], [9.461, 5.01, 22.034], [2.537, 0.043, 19.874], [5.962, 1.126, 23.49], [7.711, 7.67, 23.134], [4.21, 1.164, 21.538], [5.919, 0.039, 19.835], [7.713, 9.137, 21.74], [5.962, 6.375, 23.503], [9.406, 9.28, 18.105], [0.71, 2.422, 23.128], [7.896, 2.794, 17.765], [5.962, 10.253, 22.021], [0.713, 6.42, 21.552], [9.459, 8.821, 23.562], [2.46, 10.257, 22.027], [5.958, 3.567, 23.55], [6.018, 9.16, 18.154], [7.322, -0.034, 14.468], [7.809, 5.278, 17.922], [0.683, 5.251, 17.961], [2.459, 1.13, 23.494], [9.459, 10.257, 22.028], [7.686, 1.402, 19.348], [2.464, 5.01, 22.028], [3.624, 0.802, 15.362], [9.457, 1.126, 23.501], [2.384, 7.753, 19.686], [6.014, 5.266, 19.793], [9.393, -0.023, 14.293], [6.126, 4.097, 17.928], [0.92, 8.094, 15.568], [7.715, 0.02, 17.911], [1.827, 9.137, 12.252], [9.691, 3.192, 13.135], [7.472, 6.572, 15.042], [0.485, 9.994, 11.103], [6.999, 8.43, 14.523], [9.156, 3.837, 11.357], [3.702, 2.611, 17.466], [0.72, -0.033, 18.032], [0.646, 7.435, 12.069], [3.729, -0.055, 13.031], [2.55, 8.098, 13.841], [9.466, 1.179, 12.423], [3.921, 9.353, 14.775], [0.681, 2.784, 17.899], [2.477, 2.609, 19.714], [1.776, 5.941, 13.616], [9.599, 9.252, 15.972], [5.502, 2.023, 13.72], [0.726, 7.962, 17.694], [0.724, 9.734, 13.936]]}, "run_times": ["melt and quench of 2 cells with the learned potential PET-MAD, 64 runs (168 atoms): 4,384 to 7,392 s each on 4 vCPUs (AMD EPYC).", "r²SCAN relaxation, 128 runs (168 atoms): 112 to 1,447 s each on 16 vCPUs (AMD EPYC, Intel Xeon).", "HSE06 single point, 4 runs (168 atoms): 461 to 690 s each on 16 vCPUs (AMD EPYC, Intel Xeon)."]}